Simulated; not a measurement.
{"property": "XPS core-level shifts at a defect", "host": "wurtzite GaN", "formula": "GaN", "space_group": "P6_3mc", "defect": "Be on a site of Ga next to Sc on a site of Ga", "symbol": "Be_Ga–Sc_Ga(-1)", "charge": -1, "series": ["Core-level shifts of Sc in wurtzite GaN", "Core-level shifts of Be in wurtzite GaN", "Core-level shifts of the host's atoms around a guest on a site of Ga next to Sc on a site of Ga in wurtzite GaN"], "method": "Every value is calculated by DFT, and not measured, in the plane-wave PAW program VASP 6.6.1. The cell has 156 sites, on a lattice from r²SCAN in our DFT code, with one mean-value k-point, a cutoff of 410 eV, a finer grid for the density than usual and the PAW files Be_GW, Ga_d_GW, N and Sc_sv. The start is the lowest state of this charge in an earlier search of many sites, shapes and spins, in r²SCAN and HSE06. Its relaxation is in the meta-GGA r²SCAN, as a closed shell. That state's bonds, charges and core levels are used to choose at most three atoms, within 5.5 Å of the defect. On that structure, r²SCAN, the screened hybrid HSE06 and the GGA PBEsol give each one's binding energy as the difference of two total energies (ΔSCF), without and with a whole core hole. Its electron leaves the cell, the valence electrons relax, and the atoms and the other core electrons are held. The hole has no spin, and there is no spin–orbit coupling. Such an energy holds a constant of the PAW file, so only its shift is given, from a reference in the same supercell. Our own code aligns each cell with the perfect one by its far atoms' core levels, and takes out the potential of a charged defect's images, as Kumagai and Oba's point charges (Phys. Rev. B 89, 195205) in the crystal's calculated static permittivity. Bader charges are from critic2, with the smooth valence density summed in the whole density's basins, so they can differ from all-electron ones. The warm-ups start from neutral atoms' density, which in a charged cell draws a harmless warning from VASP's mixer (BRMIX).", "definitions": "A positive shift is to a higher binding energy. It's that between two peaks of one sample, with one Fermi level, in the limit of few defects. A defect that moves the Fermi level also moves all the peaks together, which isn't counted. A charged defect's own potential is counted, with no screening by free carriers or by a nearby defect of the other sign. The initial-state part is from the Kohn–Sham core level in the ground state, and the screening part is the rest, which is negative where the electrons screen the hole better than at the reference. The final state is the one that an SCF with a closed shell reached, and there are no satellites, widths or intensities. Few atoms lie beside a dilute defect, so a shift doesn't show that its peak could be seen. A small v is a vacancy.", "lab_check": "This method missed its lab check, whose mark was a mean miss of 25%. On 36 shifts of a host's atom with one or two known bonds changed, r²SCAN's mean miss was 0.63 eV, or 56% of the measured shifts' mean size (59% in HSE06 and 52% in PBEsol). Of the 34 that were measured at 0.3 eV or more, it gave 33 the right sign and 1 almost no shift, but it gave the smaller shift of Si–H in silicon the wrong sign. All are lines of O, C, Si, Ge or As, so no metal's line was checked, and none was measured at a lone defect in a bulk crystal. They are of the same bond at a surface, at an interface or in a film, where its strain, screening and charge differ. Our shift was too large in 13 of the 14 where our defect was charged (mostly O–H), and too small in 15 of the 22 where it was neutral. On 6 shifts between two forms of a guest, mostly in heavily doped or implanted samples, r²SCAN's mean miss was 2.55 eV (89%), with every sign right. Most of that miss is from two shifts in SiO₂ between forms of opposite charge, which it made about 2.5 times too large.", "known_error": "In our tests in r²SCAN, a cell about twice as large moved 35 shifts at 16 charged defects by a mean 0.02 eV (1.5% of their mean size) and at most 0.08, and 12 shifts at 6 neutral ones by a mean 0.04 eV (6%) and at most 0.15, at a deep defect in silicon. A cutoff of 600 eV with harder PAW files for the light elements moved 20 shifts by a mean 0.01 eV (0.7%). Like atoms' core levels in the perfect cells differ by up to 0.04 eV, and mostly by under 0.01, so a shift of under 0.1 eV means little. Searching 61 defects again, with three times the random moves, found a lower state at 7 of their 183 stable charges (4%).", "notes": ["For Be 1s, r²SCAN's initial-state shifts are rough, and so are its screening parts. The whole shifts aren't affected."], "lines": [{"line": "Sc 2p", "atom": "Sc1", "which": "the defect's own Sc", "neighbours_in_r²SCAN": "4 N at 2.04 to 2.11 Å", "Bader_charge_in_r²SCAN_e": 1.87, "against": "the line of Sc_Ga(0) in the same crystal", "shift_eV": {"r²SCAN": -0.44, "HSE06": -0.45, "PBEsol": -0.43}, "agreement_between_methods": "The three methods agree on the sign. They span 0.02 eV, or 5% of their mean size.", "parts_in_r²SCAN_eV": {"initial_state": -0.42, "screening": -0.02}, "alignment_and_images_included_in_r²SCAN_eV": -0.38, "reference_sites_in_r²SCAN": [{"neighbours": "4 N at 2.06 to 2.07 Å", "Bader_charge_e": 1.87}]}, {"line": "Be 1s", "atom": "Be2", "which": "the defect's own Be", "neighbours_in_r²SCAN": "4 N at 1.79 to 1.88 Å", "Bader_charge_in_r²SCAN_e": 1.71, "against": "the line of Be_Ga(-1) in the same crystal", "shift_eV": {"r²SCAN": -0.03, "HSE06": -0.02, "PBEsol": -0.03}, "agreement_between_methods": "The three methods agree that it's within 0.1 eV of zero. They span 0.01 eV.", "parts_in_r²SCAN_eV": {"screening": 0.0}, "alignment_and_images_included_in_r²SCAN_eV": 0.02, "reference_sites_in_r²SCAN": [{"neighbours": "4 N at 1.82 to 1.83 Å", "Bader_charge_e": 1.71}]}, {"line": "N 1s", "atom": "N3", "which": "the N whose bonds the defect changes most, or one of several such, which is on or near a site of its own, 1.8 Å from the nearest part of the defect", "neighbours_in_r²SCAN": "1 Be at 1.79 Å, 2 Ga at 1.92 Å and 1 Sc at 2.04 Å", "Bader_charge_in_r²SCAN_e": -1.79, "against": "the line of N in the perfect crystal", "shift_eV": {"r²SCAN": -1.28, "HSE06": -1.3, "PBEsol": -1.25}, "agreement_between_methods": "The three methods agree on the sign. They span 0.05 eV, or 4% of their mean size.", "parts_in_r²SCAN_eV": {"initial_state": -1.38, "screening": 0.1}, "alignment_and_images_included_in_r²SCAN_eV": -0.38, "reference_sites_in_r²SCAN": [{"neighbours": "4 Ga at 1.95 Å", "Bader_charge_e": -1.61}]}], "structure_in_r²SCAN": {"shape": "One Sc lies on a 4-fold site of Ga, with 4 N at 2.04 to 2.11 Å. One Be lies on a 4-fold site of Ga, with 4 N at 1.79 to 1.88 Å. Those two atoms are 3.08 Å apart.", "largest_force_eV_per_Å": 0.02, "triplet_above_the_closed_shell_at_this_structure_and_k_point_eV": 3.16, "nearest_and_most_shifted_atoms": {"columns": "atom, x, y and z (Å from the defect's middle), Bader charge (e), and initial-state shift (eV; Be 1s, Ga 2p, N 1s and Sc 2p) from its own site in the perfect crystal, or for one of the defect's own atoms from its reference", "rows": ["Sc1 0.000 -0.927 1.231 +1.87 -0.42", "Be2 0.000 0.927 -1.231 +1.71 -0.03", "N3 -0.001 1.000 0.556 -1.79 -1.38", "N4 1.495 1.735 -1.844 -1.73 -0.85", "N5 -1.496 1.735 -1.843 -1.73 -0.85", "N6 0.000 -0.866 -1.789 -1.73 -0.69", "N7 1.703 -1.952 0.678 -1.67 -0.84", "N8 -1.704 -1.951 0.678 -1.67 -0.85", "N9 0.000 -0.967 3.340 -1.67 -0.67", "Ga10 1.565 3.575 -1.244 +1.61 -0.43", "Ga11 -1.572 3.574 -1.243 +1.61 -0.43", "Ga12 1.589 -1.866 -1.264 +1.59 -0.43", "Ga13 -1.590 -1.865 -1.264 +1.59 -0.43", "Ga14 -1.563 1.773 -3.778 +1.60 -0.43", "Ga15 1.565 1.773 -3.778 +1.60 -0.43", "Ga16 -1.570 1.802 1.307 +1.60 -0.45", "Ga17 1.570 1.801 1.307 +1.60 -0.45"]}, "references": {"Be_Ga(-1)": "One Be lies on a 4-fold site of Ga, with 4 N at 1.82 to 1.83 Å.", "Sc_Ga(0)": "One Sc lies on a 4-fold site of Ga, with 4 N at 2.06 to 2.07 Å."}, "primitive_cell_Å": ["3.1839 0.0000 0.0000", "-1.5920 2.7574 0.0000", "0.0000 0.0000 5.1846"], "supercell_matrix": [[3, -1, 1], [-2, -3, 2], [1, -2, -2]], "nearest_image_Å": 12.6}, "run_times": ["r²SCAN relaxation in VASP, with core levels and a triplet's single point, 3 runs (156 atoms): 599 to 1,498 s each on 16 vCPUs (AMD EPYC).", "r²SCAN relaxation of the perfect cell in VASP, with core levels (156 atoms): 701 s on 16 vCPUs (AMD EPYC).", "r²SCAN single point in VASP, and its Bader charges in critic2, 4 runs (156 atoms): 527 to 697 s each on 16 vCPUs (AMD EPYC, Intel Xeon).", "r²SCAN single points without a core hole and with each, in VASP, from a semilocal warm-up, 4 runs (156 atoms): 855 to 3,024 s each on 16 vCPUs (AMD EPYC, Intel Xeon).", "HSE06 single point without a core hole, in VASP, from a semilocal warm-up, 4 runs (156 atoms): 2,185 to 3,052 s each on 16 vCPUs (AMD EPYC, Intel Xeon).", "HSE06 single point with a core hole, in VASP, from a semilocal warm-up, 6 runs (156 atoms): 1,786 to 4,526 s each on 16 vCPUs (AMD EPYC, Intel Xeon).", "PBEsol single points without a core hole and with each, in VASP, from a semilocal warm-up, 4 runs (156 atoms): 486 to 1,414 s each on 16 vCPUs (AMD EPYC).", "PBEsol single point without a core hole, in VASP, from a semilocal warm-up (156 atoms): 181 s on 16 vCPUs (Intel Xeon)."]}